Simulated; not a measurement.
{"series": "Guests making the same hops into vacancies of amorphous W₂N, in which only the guest changes", "guest": "Rh", "host": "amorphous W₂N", "what": "One Rh atom on a site of W, hopping into a vacancy of that site's element beside it. A real glass needn't diffuse by vacancies, which can close up, above all when it's warm.", "method": "Plane-wave PAW DFT in our DFT code, in neutral cells at the host's own lattice, with a Gaussian smearing of 0.1 eV and no vibrational terms. r²SCAN relaxed the atoms to about 0.025 eV/Å, and ran climbing-image elastic bands to 0.06, at the one k-point (¼, ¼, ¼) and without the program's default test that a top has only one unstable direction. Its energies are single points with a search for lower electronic states, on a shifted 2×2×2 mesh, with a smooth cutoff centred on 510 eV, and are extrapolated to no smearing. PBEsol and RPBE have the same structures, scaled to the host's volume in that functional, with no relaxation or search of their own, so a very low barrier can come out negative. They start from r²SCAN's state, or for a foreign guest from V to Ni afresh, with a moment on it.", "search": "The learned potential PET-MAD-S 1.6 tried 24 random vacancies, each with up to three of its nearest like atoms. 23 stayed open at both ends of a hop with a barrier, and each took its easiest such hop. r²SCAN ran 12 of them for the host's own atom, and these are among those that it confirmed. So they aren't a fair sample of all its sites, and probably favour that atom over a guest. A guest starts from that atom's band. The potential also relaxed three bowed paths for it, and r²SCAN ran the lowest that went another way, if that was about as low. Other neighbours' hops, and the vacancy's way back round the guest, weren't tried.", "definitions": "The substitution energy is that of exchanging a host atom for the guest, with both elements as reservoirs. It and the binding count from any lower state to which the host relaxed once its atom was put back (host_settled_by_eV). A vacancy's formation energy is against its own element too. The binding is positive where the guest makes the vacancy cheaper to form. The barrier is the path's top over its start. The activation over the host's own atom is the guest's barrier, less that atom's on the same hop and less the binding. An element's reference is its crystal, relaxed in each functional: face-centred cubic Rh; body-centred cubic W. A rate is (kT/h) exp(−barrier/kT), with that prefactor assumed, for a guest that is already at the start. It ignores the hop back, and so is no rate of diffusion. Neighbours lie within 0.45 Å of the sum of the two covalent radii. Charges and volumes are Bader's, and are null where the program warned of unstable basins at or beside the guest, and for Be, whose charges proved erratic. Moments are Hirshfeld's, and in a host that is otherwise no magnet a small one on the cell alone may be an artefact. atoms_near lists those within 3.6 Å of the guest, by their x, y and z from it in Å. band is at the one k-point, and gives each image's distance of the guest from its start in Å, and its energy in eV. Of the other bands, an unfinished one was usually stopped as too high, so its top is no saddle, and one to no well ends under 0.05 eV below its top. band's_warnings are the program's own codes. estimated_change_at_a_relaxed_volume_eV comes from the pressures and the bulk modulus, and isn't included in any value.", "lab_check": "This sort of host hasn't been checked. In metallic glasses, changes between guests in the main method's mean activation over the host's own atom missed those in measured activation energies of diffusion by 105% of their size.", "known_errors": "Sites differ, and one guest's barriers in one host scatter by a median 60% of their mean. A missed path leaves a barrier too high. Twice as many bowed paths from another seed moved 48 barriers by a mean of 0.000 eV (0.0% of their mean size). Going from the one k-point to the mesh moved 1309 barriers of voids and vacancies by a mean of 0.05 eV (5% of their mean size), and a 3×3×3 mesh then moved 16 voids' barriers by a mean of 0.02 eV (1% of their mean size). VASP's r²SCAN, on the same structures, differed from 23 barriers by a mean of 0.005 eV (0.5% of their mean size). The test of a top's order left 13 voids' barriers unchanged, 12 of them in metallic glasses. Three more, in trial cells of nitrides, gave no comparison, as the repeat found a lower start. No larger cell was tried.", "the_host": {"cells": "3 periodic cells with no surface, chosen from four or five for a low energy and no strong Bragg peak, though so small a cell can be partly ordered or demixed. Learned potentials quenched them from the melt (PET-MAD-S 1.6 at about 300 K/ps), with springs to keep hot anions from pairing. The learned PET-MAD-S 1.6 annealed each briefly and kept whichever of 520 or more local disturbances, swaps of unlike atoms among them, lowered it, and r²SCAN relaxed it to about zero stress. Such a glass can still settle further, and a deposited film can be more porous, less pure or crystalline.", "atoms_in_a_cell": {"N": 36, "W": 72}, "in_r²SCAN_without_spin": {"density_g_cm3": 16.05, "one_cell's_rough_bulk_modulus_GPa": 280, "states_at_the_Fermi_level_per_eV_and_atom": 0.44, "mean_Bader_charges_e": {"N": -1.51, "W": 0.76}}}, "over_the_hops": {"on_W_sites": {"substitution_energy_eV": {"count": 4, "mean": {"r²SCAN": -0.43, "PBEsol": -0.34, "RPBE": -0.4}, "r²SCAN's_range": [-0.68, -0.03], "r²SCAN's_standard_error": 0.15, "methods'_agreement_beyond_0.05_eV": {"on_each_member's_sign": {"agree": 3, "disagree": 0, "too_close_to_tell": 1}, "on_each_pair's_order": {"agree": 5, "disagree": 0, "too_close_to_tell": 1}}}, "binding_to_the_vacancy_eV": {"count": 3, "mean": {"r²SCAN": 0.02, "PBEsol": 0.01, "RPBE": 0.05}, "r²SCAN's_range": [-0.16, 0.19], "r²SCAN's_standard_error": 0.1, "methods'_agreement_beyond_0.05_eV": {"on_each_member's_sign": {"agree": 2, "disagree": 0, "too_close_to_tell": 1}, "on_each_pair's_order": {"agree": 3, "disagree": 0}}}, "barrier_eV": {"count": 3, "mean": {"r²SCAN": 1.53, "PBEsol": 1.57}, "r²SCAN's_range": [1.07], "r²SCAN's_standard_error": 0.34, "methods'_agreement_beyond_0.05_eV": {"on_each_member's_sign": {"agree": 3, "disagree": 0}, "on_each_pair's_order": {"agree": 3, "disagree": 0}}}, "activation_over_the_host's_own_atom_eV": {"count": 2, "mean": {"PBEsol": -0.31, "RPBE": -0.36}, "r²SCAN's_range": [-0.05], "r²SCAN's_standard_error": 0.34, "methods'_agreement_beyond_0.05_eV": {"on_each_member's_sign": {"agree": 1, "disagree": 1}, "on_each_pair's_order": {"agree": 1, "disagree": 0}}}}}, "hops": [{"hop": 1, "cell": 1, "between_sites_of": "W", "barrier_eV": {"r²SCAN": 1.07, "PBEsol": 0.97, "RPBE": 0.98}, "end_over_start_eV": {"r²SCAN": 0.3, "PBEsol": 0.31}, "substitution_energy_eV": {"r²SCAN": -0.68, "PBEsol": -0.65, "RPBE": -0.66}, "binding_to_the_vacancy_eV": {"r²SCAN": -0.16, "RPBE": -0.13}, "activation_over_the_host's_own_atom_eV": {"r²SCAN": -0.05, "PBEsol": 0.05, "RPBE": -0.12}, "barrier_of_the_host's_own_atom_eV": {"r²SCAN": 1.27, "PBEsol": 1.15, "RPBE": 1.23}, "vacancy's_formation_energy_with_no_guest_eV": {"r²SCAN": 0.19, "PBEsol": 0.34, "RPBE": 0.08}, "log10_of_the_hop's_rate_per_s": {"100 °C": {"r²SCAN": -1.5, "PBEsol": -0.2, "RPBE": -0.4, "spread": 1.3}, "400 °C": {"r²SCAN": 5.2, "PBEsol": 5.9, "RPBE": 5.8, "spread": 0.7}}, "in_r²SCAN": {"with_no_vacancy": {"distance_from_the_site_Å": 0.5, "neighbours": {"N": {"count": 1, "shortest_Å": 2.34, "mean_Å": 2.34}, "W": {"count": 11, "shortest_Å": 2.57, "mean_Å": 2.85}}, "charge_e": -0.71, "volume_Å³": 15.4, "moment_μB": 0.0}, "at_the_start": {"neighbours": {"N": {"count": 1, "shortest_Å": 2.41, "mean_Å": 2.41}, "W": {"count": 10, "shortest_Å": 2.52, "mean_Å": 2.91}}, "charge_e": -0.55, "volume_Å³": 17.2, "moment_μB": 0.0}, "at_the_top": {"neighbours": {"N": {"count": 1, "shortest_Å": 2.43, "mean_Å": 2.43}, "W": {"count": 8, "shortest_Å": 2.5, "mean_Å": 2.84}}, "charge_e": -0.48, "volume_Å³": 18.2, "moment_μB": 0.0, "atoms_near": "N -0.13 0.38 -2.40; W 1.44 -0.86 -1.86; W 0.84 0.35 2.42; N -1.13 -0.49 2.38; W -1.35 1.91 -1.39; N -0.07 2.11 1.85; W 2.09 -1.63 1.07; W -1.63 -1.06 -2.15; W 0.15 -2.82 -0.69; W -1.98 1.26 1.87; N -1.89 -2.46 -0.80; W 2.88 1.42 -0.65; W -0.16 -2.46 2.61"}, "moving_most_across_the_top": "the guest", "at_the_end": {"neighbours": {"N": {"count": 2, "shortest_Å": 2.05, "mean_Å": 2.16}, "W": {"count": 8, "shortest_Å": 2.58, "mean_Å": 2.86}}, "charge_e": -0.37, "volume_Å³": 18.2, "moment_μB": 0.0}, "jump_Å": 2.13, "neighbours_left_behind": 6, "other_atoms_that_moved_over_1_Å": [], "band": [[0.0, 0.0], [0.3, 0.26], [0.7, 0.69], [1.1, 1.05], [1.5, 0.82], [1.9, 0.48], [2.1, 0.32]], "moved_with_spin": false, "rise_in_the_cell's_pressure_from_start_to_top_GPa": -0.27, "estimated_change_at_a_relaxed_volume_eV": {"barrier": -0.02}}}, {"hop": 2, "cell": 1, "between_sites_of": "W", "no_barrier": "From both sites the guest relaxed to within 1 Å of one place, so it makes no hop between them.", "substitution_energy_eV": {"r²SCAN": -0.34, "PBEsol": -0.33, "RPBE": -0.32}, "binding_to_the_vacancy_eV": {"r²SCAN": 0.04, "PBEsol": 0.01, "RPBE": 0.05}, "barrier_of_the_host's_own_atom_eV": {"r²SCAN": 1.78, "PBEsol": 1.6, "RPBE": 1.62}, "vacancy's_formation_energy_with_no_guest_eV": {"r²SCAN": 1.09, "PBEsol": 1.42, "RPBE": 1.06}, "in_r²SCAN": {"with_no_vacancy": {"distance_from_the_site_Å": 0.2, "neighbours": {"W": {"count": 12, "shortest_Å": 2.58, "mean_Å": 2.89}}, "charge_e": -0.88, "volume_Å³": 17.0, "moment_μB": 0.0}, "at_the_start": {"neighbours": {"W": {"count": 11, "shortest_Å": 2.5, "mean_Å": 2.89}}, "charge_e": -0.84, "volume_Å³": 18.5, "moment_μB": 0.0, "atoms_near": "W -1.74 1.50 0.99; W 2.03 -1.10 -1.28; W 2.36 0.31 1.36; W -2.12 -1.46 1.04; W 0.68 -2.38 1.37; W 0.84 1.21 -2.46; W -0.44 -0.19 2.86; W -0.35 -2.70 -1.09; W 0.63 2.23 2.09; W 0.18 3.17 -0.41; W -0.75 -0.78 -3.12; N 2.02 2.51 -1.15; N -0.98 -2.28 2.58"}}}, {"hop": 3, "cell": 2, "between_sites_of": "W", "barrier_eV": {"PBEsol": 2.39, "RPBE": 2.27}, "end_over_start_eV": {"r²SCAN": 2.01, "PBEsol": 2.17, "RPBE": 2.13}, "substitution_energy_eV": {"r²SCAN": -0.03, "PBEsol": 0.16, "RPBE": -0.01}, "binding_to_the_vacancy_eV": {"r²SCAN": 0.19, "PBEsol": 0.27, "RPBE": 0.21}, "activation_over_the_host's_own_atom_eV": {"PBEsol": -0.67, "RPBE": -0.6}, "barrier_of_the_host's_own_atom_eV": {"r²SCAN": 2.74, "PBEsol": 2.79, "RPBE": 2.66}, "vacancy's_formation_energy_with_no_guest_eV": {"PBEsol": 0.62, "RPBE": 0.01}, "log10_of_the_hop's_rate_per_s": {"100 °C": {"r²SCAN": -16.8, "PBEsol": -19.4, "RPBE": -17.8, "spread": 2.6}, "400 °C": {"r²SCAN": -3.3, "PBEsol": -4.8, "RPBE": -3.9, "spread": 1.5}}, "in_r²SCAN": {"with_no_vacancy": {"distance_from_the_site_Å": 0.4, "neighbours": {"N": {"count": 1, "shortest_Å": 2.06, "mean_Å": 2.06}, "W": {"count": 11, "shortest_Å": 2.72, "mean_Å": 2.92}}, "charge_e": -0.54, "volume_Å³": 17.1, "moment_μB": 0.0}, "at_the_start": {"neighbours": {"N": {"count": 1, "shortest_Å": 2.09, "mean_Å": 2.09}, "W": {"count": 10, "shortest_Å": 2.73, "mean_Å": 2.91}}, "charge_e": -0.54, "volume_Å³": 18.1, "moment_μB": 0.0, "atoms_near": "N -0.87 0.27 -1.89; W 2.13 0.97 1.40; W 1.44 -1.85 1.42; W -0.29 2.41 1.31; W 2.44 -0.88 -0.99; W -1.56 2.01 -1.14; W -0.18 -1.46 -2.48; N -0.26 -1.68 2.39; W 0.10 0.25 2.94; W -2.62 0.34 1.51; W 1.39 2.58 -0.93; W 0.81 1.09 -3.03; N 1.92 -2.83 -0.30; N -3.18 1.60 0.00"}, "at_the_top": {"neighbours": {"N": {"count": 4, "shortest_Å": 2.04, "mean_Å": 2.17}, "W": {"count": 8, "shortest_Å": 2.81, "mean_Å": 3.04}}, "charge_e": 0.4, "volume_Å³": 16.1, "moment_μB": 0.0, "atoms_near": "N -0.45 -1.64 1.12; N 0.47 -1.25 -1.61; N -1.76 0.66 0.97; N 1.56 1.53 -1.11; N -1.64 1.30 -1.86; W 0.25 -0.76 2.69; W 1.45 -2.43 -0.39; W 2.18 -0.12 -1.89; W -0.22 1.84 2.32; W -2.48 -1.28 1.09; W 0.82 3.10 -0.31; W -3.08 0.60 -0.73; N -0.83 3.03 0.76; W 0.12 1.83 -2.76; N 2.12 -0.31 2.76"}, "moving_most_across_the_top": "the guest", "at_the_end": {"neighbours": {"N": {"count": 4, "shortest_Å": 2.02, "mean_Å": 2.1}, "W": {"count": 9, "shortest_Å": 2.76, "mean_Å": 3.09}}, "charge_e": 0.49, "volume_Å³": 15.4, "moment_μB": 0.0}, "jump_Å": 3.24, "neighbours_left_behind": 8, "other_atoms_that_moved_over_1_Å": [], "band": [[0.0, 0.0], [0.0, 0.16], [0.1, 0.05], [0.4, 0.5], [1.1, 1.39], [1.7, 2.11], [2.0], [2.3, 2.0], [2.3, 1.92], [2.8, 2.25], [3.2, 2.05]], "moved_with_spin": false, "rise_in_the_cell's_pressure_from_start_to_top_GPa": 0.6, "estimated_change_at_a_relaxed_volume_eV": {"barrier": 0.01}}}, {"hop": 4, "cell": 3, "between_sites_of": "W", "no_binding": "The guest's places with and without the vacancy are 1.1 Å apart, so the difference between two sites might count as binding.", "barrier_eV": {"r²SCAN": 1.33, "PBEsol": 1.34, "RPBE": 1.36}, "end_over_start_eV": {"r²SCAN": 1.13, "PBEsol": 1.22, "RPBE": 1.12}, "substitution_energy_eV": {"r²SCAN": -0.67, "PBEsol": -0.55, "RPBE": -0.6}, "barrier_of_the_host's_own_atom_eV": {"r²SCAN": 0.93, "PBEsol": 0.78, "RPBE": 0.89}, "vacancy's_formation_energy_with_no_guest_eV": {"PBEsol": 1.9, "RPBE": 1.42}, "log10_of_the_hop's_rate_per_s": {"100 °C": {"r²SCAN": -5.1, "PBEsol": -5.2, "RPBE": -5.5, "spread": 0.4}, "400 °C": {"r²SCAN": 3.2, "PBEsol": 3.1, "RPBE": 3.0, "spread": 0.2}}, "in_r²SCAN": {"with_no_vacancy": {"distance_from_the_site_Å": 0.2, "neighbours": {"W": {"count": 12, "shortest_Å": 2.61, "mean_Å": 2.9}}, "charge_e": -0.85, "volume_Å³": 17.5, "moment_μB": 0.0}, "at_the_start": {"neighbours": {"W": {"count": 9, "shortest_Å": 2.59, "mean_Å": 2.79}}, "charge_e": -0.92, "volume_Å³": 18.8, "moment_μB": 0.0}, "at_the_top": {"neighbours": {"N": {"count": 1, "shortest_Å": 2.31, "mean_Å": 2.31}, "W": {"count": 8, "shortest_Å": 2.6, "mean_Å": 2.88}}, "charge_e": -0.47, "volume_Å³": 17.9, "moment_μB": 0.0, "atoms_near": "N -1.57 1.65 -0.37; W 0.02 -1.27 -2.27; W -0.34 1.55 2.09; W 1.21 1.24 -2.02; W 0.36 -2.62 0.26; W -0.92 -1.14 2.23; W 2.38 1.76 0.44; N 0.98 2.78 -0.68; N -3.18 -0.61 -0.53; W -2.37 -2.36 0.14; W 3.35 -0.30 -0.77"}, "moving_most_across_the_top": "the guest", "at_the_end": {"neighbours": {"N": {"count": 1, "shortest_Å": 2.03, "mean_Å": 2.03}, "W": {"count": 9, "shortest_Å": 2.6, "mean_Å": 2.93}}, "charge_e": -0.34, "volume_Å³": 17.8, "moment_μB": 0.0}, "jump_Å": 1.67, "neighbours_left_behind": 4, "other_atoms_that_moved_over_1_Å": [], "band": [[0.0, 0.0], [0.2, 0.09], [0.3, 0.14], [0.3, 0.41], [0.2, 0.45], [0.3, 0.89], [0.9, 1.23], [1.5, 1.14], [1.7, 1.21], [1.5, 1.18], [1.7, 1.16]], "band's_warnings": ["neb_end_point"], "moved_with_spin": false, "rise_in_the_cell's_pressure_from_start_to_top_GPa": -0.56, "estimated_change_at_a_relaxed_volume_eV": {"barrier": -0.04}}}], "run_times": ["r²SCAN relaxations and elastic bands in our DFT code, for a hop into a vacancy, 8 runs (107 atoms): 18 to 108 s each on one H200.", "searches for lower electronic states, and single points in r²SCAN, PBEsol and RPBE, in our DFT code, 15 runs (107 to 108 atoms): 32 to 116 s each on one H200.", "a search for paths on the learned potential PET-MAD-S 1.6, 4 runs (107 atoms): 536 to 1,203 s each on 4 vCPUs (AMD EPYC).", "r²SCAN relaxations in our DFT code, of a guest on the host's site, 4 runs (108 atoms): 98 to 259 s each on 8 vCPUs (AMD EPYC).", "r²SCAN relaxation of an element's crystal in our DFT code, 2 runs (1 atoms): 9 s each on 8 vCPUs (AMD EPYC).", "PBEsol relaxation of an element's crystal in our DFT code, 2 runs (1 atoms): 7 s each on 8 vCPUs (AMD EPYC).", "RPBE relaxation of an element's crystal in our DFT code, 2 runs (1 atoms): 8 to 9 s each on 8 vCPUs (AMD EPYC)."]}